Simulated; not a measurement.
{"formula": "Ga2O(PO4)", "space_group": "P-1", "property": "relaxed structure and formation energy", "method": {"name": "r²SCAN", "program": "dft", "known_error": "On oxides and halides in our tests, it missed measured formation enthalpies by 0.07 eV per atom and volumes by 1% on average. Its competing phases and elements may have used any of our builds. Put on one zero, their energies agreed within 0.13 meV per atom in nine of ten, but about one magnetic run in fifty ended in another state."}, "notes": ["A learned potential took the relaxation's first steps, and DFT finished it. No distortion of lower symmetry was looked for, except any that an order of spins or orbitals brings, so the crystal may be unstable against one.", "The hull is built from a list of measured and predicted phases of these elements, in the same method. Most of those were relaxed by a learned potential and then loosely by DFT, which in a few left the potential's cell as it was.", "A label such as Ga1 counts that element's sites, in the structure's order.", "The formation energy is relative to α-Ga, black P (measured enthalpies usually start from red P or else from white P, which lies higher) and O₂ molecules.", "Our list of phases has no other structure of this formula, so none was compared.", "The gap in r²SCAN is typically 20 to 30% too narrow, by our tests."], "structure": {"cell": {"a": 4.699, "b": 6.376, "c": 6.627, "alpha": 110.16, "beta": 105.3, "gamma": 101.5}, "sites": [["Ga", "2i", 0.0584, 0.3175, 0.4823], ["Ga", "2i", 0.3523, 0.8696, 0.2526], ["P", "2i", 0.3384, 0.317, 0.1115], ["O", "2i", 0.0765, 0.3031, 0.9129], ["O", "2i", 0.217, 0.1749, 0.2402], ["O", "2i", 0.2519, 0.9234, 0.5308], ["O", "2i", 0.4173, 0.7772, 0.9646], ["O", "2i", 0.4968, 0.582, 0.2894]], "relaxed_in": "r²SCAN", "before_relaxation": {"source": "a guess, made by putting other elements into another crystal's structure, and relaxing or resizing it with learned potentials", "space_group": "P-1", "cell": {"a": 4.743, "b": 6.326, "c": 6.51, "alpha": 109.17, "beta": 106.44, "gamma": 100.4}, "sites": [["Ga", "2i", 0.0517, 0.3088, 0.4794], ["Ga", "2i", 0.348, 0.8655, 0.2509], ["P", "2i", 0.341, 0.3174, 0.1121], ["O", "2i", 0.0794, 0.303, 0.9052], ["O", "2i", 0.216, 0.1712, 0.2378], ["O", "2i", 0.2568, 0.9307, 0.5357], ["O", "2i", 0.4104, 0.775, 0.958], ["O", "2i", 0.4902, 0.58, 0.2894]]}}, "values": {"formation_energy_eV_per_atom": -2.125, "energy_above_hull_meV_per_atom": 62, "cohesive_energy_eV_per_atom": 5.03, "band_gap_eV": 4.31, "gap_is_direct": false, "least_direct_gap_eV": 4.46, "density_g_per_cm3": 4.88, "volume_Å3_per_atom": 10.64, "magnetic_order": "none", "dimensions_of_bonding": 3, "is_polar": false, "nearest_neighbours_Å": {"P–O": 1.51, "Ga–O": 1.86}, "neighbours": {"Ga1": "3 O (1 at 1.86, 1 at 1.96 and 1 at 2.05 Å) and 1 Ga at 2.44 Å [GaO₃, with angles of 86, 107 and 120°]", "Ga2": "6 O at 1.89 to 2.19 Å [GaO₆ octahedron, uneven bonds, angles 82 to 103°]", "P": "4 O (1 at 1.51, 1 at 1.52 and 2 at 1.57 Å)", "O1 and O4": "1 P at 1.51 to 1.52 Å and 1 Ga at 1.90 to 1.92 Å (P–O–Ga 132 to 138°)", "O2 and O5": "1 P at 1.57 Å and 2 Ga at 1.96 to 2.19 Å", "O3": "3 Ga (1 at 1.86, 1 at 1.89 and 1 at 1.96 Å)"}, "lowest_mixture_of_other_formulas": [{"formula": "Ga3O3(PO4)", "space_group": "R3m", "share_of_atoms": 0.688, "formation_energy_eV_per_atom": -2.212, "structure_is_from": "the Materials Project"}, {"formula": "GaPO4", "space_group": "P3_121", "share_of_atoms": 0.281, "formation_energy_eV_per_atom": -2.312, "structure_is_from": "the Materials Project"}, {"formula": "GaP", "space_group": "F-43m", "share_of_atoms": 0.031, "formation_energy_eV_per_atom": -0.526, "structure_is_from": "the Materials Project"}], "energy_above_that_mixture_meV_per_atom": 62}, "notes_on_the_results": {"notes": ["Through its 3 O, Ga1 shares corners with 4 Ga (Ga–O–Ga 114 to 136°) and 2 P. Through its 6 O, Ga2 shares an edge with 1 Ga, and corners with 4 Ga (Ga–O–Ga 114 to 136°) and 4 P. Through its 4 O, P shares corners with 6 Ga.", "The relaxed crystal is itself among the listed phases, one built by analogy with a form of In₂PO₅.", "No moments survive from a start with parallel spins.", "The band gap is indirect, from a point near k = (−0.3, 0.22, 0.52) to a point near k = (0.06, −0.44, 0.15). The least direct gap lies at a point near k = (0.1, −0.42, 0.19). Here k is in the reciprocal axes of the conventional cell."]}, "run_times": {"relaxation_and_ground_state": ["The learned potential PET-MAD, first guess at the structure, which DFT may not use (16 atoms): 12 s on 4 vCPUs (AMD EPYC).", "r²SCAN single point, 2 runs (16 atoms): 6 s (60 k-points, spin-polarised) and 15 s (240 k-points) on 16 vCPUs (AMD EPYC).", "r²SCAN relaxation (16 atoms, 60 k-points, 6 steps): 10 s on 16 vCPUs (AMD EPYC).", "r²SCAN single point with band energies (16 atoms, 60 k-points, bands at 216 k-points): 14 s on 16 vCPUs (AMD EPYC).", "r²SCAN single point with band energies, 2 runs (16 atoms, 60 k-points): 12 s (bands at 15 k-points) and 14 s (bands at 40 k-points) on 4 vCPUs (AMD EPYC).", "Together these used 15 vCPU-minutes."]}}